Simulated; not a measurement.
{"conductor": "Ir (fcc)", "boundary": "Σ5 (001) twist boundary", "disorientation_deg": 36.9, "guest": "Si", "series": ["The resistance that guests add to the Σ5 (001) twist boundary of Ir (fcc)", "The resistance that Si adds to conductors' grain boundaries"], "method": "Landauer transmission at zero bias between two semi-infinite perfect crystals, from plane-wave PAW DFT in our DFT code, in r²SCAN, PBEsol, LAK (the meta-GGA of Lebeda, Aschebrock and Kümmel) and PBEsol+SOC (with spin–orbit coupling), all on one structure. The junction's potential comes from a slab of 140 atoms, with about 15 Å or more of each crystal, k-points that span 38 Å or more, a Gaussian smearing of 0.1 eV and no search for lower electronic states. Each crystal's potential comes from a bulk run of its own. The plane waves fade out smoothly around 570 eV in r²SCAN, 330 eV in PBEsol, 570 eV in LAK and 330 eV in PBEsol+SOC. The conductance per area, G, is averaged over the electrons' energies at 300 K, with the atoms at rest, and is summed over 704 inequivalent k-points in r²SCAN, which the program refined. With G₁ and G₂ the perfect crystals' ballistic conductances, the specific resistance is 1/G − (1/G₁ + 1/G₂)/2, a formula that takes the arriving electrons' directions to be randomised. 1 fΩ m² is 10⁻¹⁵ Ω m². Those sizes and methods are of the cell with 2.71 guests per nm². The clean boundary has the same cutoffs, in its own repeat.", "structure_found_by": "The clean boundary is flat, ordered and at 0 K. 1,067 trials on interatomic potentials, ranked by the learned potential PET-MAD, proposed its forms. r²SCAN relaxed the best in a periodic bicrystal, whose boundaries are about 14 Å apart, and this is the lowest that ended soundly, or the simplest that ties with it. It was then set between two perfect crystals at r²SCAN's lattice, which were held at the offset of that bicrystal's grains, and r²SCAN relaxed the 23 Å between them again, in a slab with about 7 Å or more of each. At 1.35 guests per nm², a learned potential proposed the guest's sites, r²SCAN relaxed 11 of them, and the lowest sound one was taken. Each denser cell starts from that site in a smaller repeat, with no new search, so it needn't be the lowest form at its coverage, and whether it would form wasn't calculated. Every cell was relaxed as a bicrystal with guests at one of its two boundaries, whose grains could part and slide, and then between perfect crystals as the clean one was. The guests are an ordered array, and not a random one. The dilute guest had no moment over 0.1 μB, so no cell has spin.", "tests": "On 15 ordered grain boundaries in 11 conductors, 25 Å of each crystal in the slab changed the resistance by at most 0.5%. Relaxing a region about 10 Å thicker around each of those boundaries changed its resistance by at most 2%. As a second code, SIESTA with TBtrans repeated 200 of our smaller ordered boundaries in PBEsol, on the same structures and by the same formula. Of those, 95 had a guest, and 183 were drawn at random. It gave no result on 2 more. Our DFT code's whole resistance differed from SIESTA's by a median 1.3%, and by at most 20%. In seven null tests, in which the guest was the host's own atom in a shaken supercell, the resistance came within 1.5% of the clean boundary's, and our margin for a real change is twice that. Without the refined run, what the guests add in the main method moved by a median 0.2% of the clean boundary's resistance, and by at most 3%, in 51 cells of 19 cases. A null test at copper's coherent twin was then 3.6% off, so without that run the margin is 7% at a boundary that reflects under a tenth.", "lab_check": "We found no usable measurement of what a known amount of an impurity adds to a boundary's resistance. On elemental metals' clean boundaries this method missed its lab check, as in earlier studies, since real polycrystals resisted up to several times as much.", "the_dilute_site": {"about": "In r²SCAN, PBEsol and RPBE, on r²SCAN's structures, scaled to each method's lattice, at a fixed length and at 0 K. A negative energy favours the boundary over the guest's lowest site in the bulk. In 20 tests, twice the area moved such an energy by about 0.04 eV on average (3 to 6% of the mean size), and by 0.2 eV at most. The lab check above isn't of these energies.", "sort": "in place of Ir", "distance_from_the_boundary's_plane_A": 1.22, "segregation_energy_eV": {"r²SCAN": -0.76, "PBEsol": -0.77, "RPBE": -0.73}}, "by_coverage": [{"guests_per_nm2": 1.35, "guests'_spacing_along_their_rows_and_between_those_A": [8.6, 8.6], "doubts": ["Some of these results are doubtful; see the notes after them."], "results": {"r²SCAN": {"specific_resistance_fOhm_m2": 0.638, "conductance_per_fOhm_m2": 0.884, "perfect_crystal's_ballistic_conductance_per_fOhm_m2": 2.03, "percent_of_channels_reflected": 56.4, "percent_that_must_reflect_for_want_of_a_channel_at_the_same_wavevector_of_this_cell": 3.0, "program's_estimate_of_the_k_sum's_error_in_the_conductance_percent": 0.7}, "PBEsol": {"specific_resistance_fOhm_m2": 0.63, "conductance_per_fOhm_m2": 0.8929, "perfect_crystal's_ballistic_conductance_per_fOhm_m2": 2.04, "percent_of_channels_reflected": 56.3, "percent_that_must_reflect_for_want_of_a_channel_at_the_same_wavevector_of_this_cell": 3.0, "program's_estimate_of_the_k_sum's_error_in_the_conductance_percent": 0.7}, "LAK": {"specific_resistance_fOhm_m2": 0.662, "conductance_per_fOhm_m2": 0.8593, "perfect_crystal's_ballistic_conductance_per_fOhm_m2": 1.99, "percent_of_channels_reflected": 56.9, "percent_that_must_reflect_for_want_of_a_channel_at_the_same_wavevector_of_this_cell": 3.0, "program's_estimate_of_the_k_sum's_error_in_the_conductance_percent": 0.8}, "PBEsol+SOC": {"specific_resistance_fOhm_m2": 0.643, "conductance_per_fOhm_m2": 0.86, "perfect_crystal's_ballistic_conductance_per_fOhm_m2": 1.92, "percent_of_channels_reflected": 55.3, "percent_that_must_reflect_for_want_of_a_channel_at_the_same_wavevector_of_this_cell": 4.0, "program's_estimate_of_the_k_sum's_error_in_the_conductance_percent": 0.5}}, "clean_boundary's_specific_resistance_fOhm_m2": {"r²SCAN": 0.604, "PBEsol": 0.601, "LAK": 0.623, "PBEsol+SOC": 0.612}, "added_resistance_fOhm_m2": {"r²SCAN": 0.034, "PBEsol": 0.029, "LAK": 0.038, "PBEsol+SOC": 0.031}, "added_as_percent_of_the_clean": {"r²SCAN": 6, "PBEsol": 5, "LAK": 6, "PBEsol+SOC": 5}, "agreement": "All 4 methods with a value have it raise the resistance, by 5% to 6%.", "in_r²SCAN": {"guest's_neighbours_within_1.25_times_its_shortest_bonds_A": {"Ir": [2.36, 2.55, 2.57, 2.58, 2.6, 2.64, 2.68, 2.78, 2.79, 2.8]}, "widening_over_the_clean_boundary_A": -0.04, "grains'_slide_from_the_start_A": 0.1, "largest_change_in_a_distance_under_3.5_A_from_the_start_A": 0.08, "guest's_Bader_charge_e": 1.24}, "notes_on_the_results": {"doubts": ["In r²SCAN and PBEsol and LAK and PBEsol+SOC this cell or the clean one lacks the second, refined self-consistent run, so their difference is less sure."]}}, {"guests_per_nm2": 2.71, "guests'_spacing_along_their_rows_and_between_those_A": [6.1, 6.1], "doubts": ["Some of these results are doubtful; see the notes after them."], "results": {"r²SCAN": {"specific_resistance_fOhm_m2": 0.677, "conductance_per_fOhm_m2": 0.8544, "perfect_crystal's_ballistic_conductance_per_fOhm_m2": 2.03, "percent_of_channels_reflected": 57.8, "percent_that_must_reflect_for_want_of_a_channel_at_the_same_wavevector_of_this_cell": 6.0, "program's_estimate_of_the_k_sum's_error_in_the_conductance_percent": 0.5}, "PBEsol": {"specific_resistance_fOhm_m2": 0.658, "conductance_per_fOhm_m2": 0.871, "perfect_crystal's_ballistic_conductance_per_fOhm_m2": 2.04, "percent_of_channels_reflected": 57.3, "percent_that_must_reflect_for_want_of_a_channel_at_the_same_wavevector_of_this_cell": 6.0, "program's_estimate_of_the_k_sum's_error_in_the_conductance_percent": 0.5}, "LAK": {"specific_resistance_fOhm_m2": 0.711, "conductance_per_fOhm_m2": 0.8246, "perfect_crystal's_ballistic_conductance_per_fOhm_m2": 1.99, "percent_of_channels_reflected": 58.6, "percent_that_must_reflect_for_want_of_a_channel_at_the_same_wavevector_of_this_cell": 7.0, "program's_estimate_of_the_k_sum's_error_in_the_conductance_percent": 0.5}, "PBEsol+SOC": {"specific_resistance_fOhm_m2": 0.672, "conductance_per_fOhm_m2": 0.8386, "perfect_crystal's_ballistic_conductance_per_fOhm_m2": 1.92, "percent_of_channels_reflected": 56.4, "percent_that_must_reflect_for_want_of_a_channel_at_the_same_wavevector_of_this_cell": 6.0, "program's_estimate_of_the_k_sum's_error_in_the_conductance_percent": 0.6}}, "clean_boundary's_specific_resistance_fOhm_m2": {"r²SCAN": 0.604, "PBEsol": 0.601, "LAK": 0.623, "PBEsol+SOC": 0.612}, "added_resistance_fOhm_m2": {"r²SCAN": 0.073, "PBEsol": 0.057, "LAK": 0.087, "PBEsol+SOC": 0.061}, "added_as_percent_of_the_clean": {"r²SCAN": 12, "PBEsol": 9, "LAK": 14, "PBEsol+SOC": 10}, "agreement": "All 4 methods with a value have it raise the resistance, by 9% to 14%.", "in_r²SCAN": {"guest's_neighbours_within_1.25_times_its_shortest_bonds_A": {"Ir": [2.34, 2.53, 2.54, 2.55, 2.59, 2.6, 2.66, 2.73, 2.76, 3.0]}, "widening_over_the_clean_boundary_A": -0.07, "grains'_slide_from_the_start_A": 0.3, "largest_change_in_a_distance_under_3.5_A_from_the_start_A": 0.24, "guest's_Bader_charge_e": 1.3}, "notes_on_the_results": {"doubts": ["In r²SCAN and PBEsol and LAK and PBEsol+SOC this cell or the clean one lacks the second, refined self-consistent run, so their difference is less sure."]}}], "the_boundary": {"about": "In r²SCAN, for the clean boundary in the periodic bicrystal. A bond joins atoms within 3.28 Å. An atom is disturbed if its neighbours lie, as a root mean square, over a tenth of the shortest bond from their places in either grain.", "lattice_constants_A": [3.845, 3.845, 3.845], "energy_J_m2": 1.34, "excess_volume_A3_per_A2": 0.26, "repeat's_area_A2": 37.0, "the_boundary's_plane_is": "no mirror or glide plane", "disturbed_atoms_per_nm2": 27.1, "net_bonds_missing_per_nm2": 21.6, "shortest_distances_A": {"bicrystal": {"Ir–Ir": 2.5}, "bulk": {"Ir–Ir": 2.72}}}, "structure_at_2.71_guests_per_nm2": {"guest's_place_among_the_atoms_between_counted_from_0": 34, "repeat_in_the_plane_A": [[6.0794, 0.0, 0.0], [0.0, 6.0794, 0.0]], "lower_crystal": {"fills_the_heights_below_A": 2.056, "vectors_A": [[-1.2159, 2.4318, 0.0], [-2.4318, -1.2159, 0.0], [1.8238, -0.6079, 1.9225]], "atoms_A": [["Ir", 5.474, 4.257, 6.862]]}, "atoms_between_A": [["Ir", 1.826, 5.473, 3.018], ["Ir", 5.474, 4.257, 3.013], ["Ir", 3.041, 3.04, 3.016], ["Ir", 0.609, 1.823, 3.017], ["Ir", 4.258, 0.608, 3.018], ["Ir", 3.651, 4.863, 4.93], ["Ir", 1.219, 3.65, 4.935], ["Ir", 4.868, 2.432, 4.933], ["Ir", 2.433, 1.215, 4.935], ["Ir", 0.002, 0.002, 4.938], ["Ir", 5.466, 4.257, 6.857], ["Ir", 0.616, 1.829, 6.861], ["Ir", 1.821, 5.468, 6.864], ["Ir", 4.255, 0.609, 6.864], ["Ir", 3.049, 3.035, 6.86], ["Ir", 1.21, 3.649, 8.779], ["Ir", 0.003, -0.002, 8.79], ["Ir", 3.646, 4.87, 8.783], ["Ir", 2.43, 1.2, 8.783], ["Ir", 4.879, 2.437, 8.784], ["Ir", 3.023, 3.022, 10.68], ["Ir", 5.481, 4.267, 10.703], ["Ir", 4.269, 0.614, 10.71], ["Ir", 1.823, 5.483, 10.735], ["Ir", 0.628, 1.806, 10.737], ["Ir", 4.837, 2.462, 12.488], ["Ir", 3.642, 4.827, 12.513], ["Ir", 1.221, 3.63, 12.571], ["Ir", -0.008, 0.047, 12.743], ["Ir", 2.484, 1.204, 12.76], ["Ir", 3.052, 3.288, 14.618], ["Ir", 4.316, 5.813, 14.745], ["Ir", 5.599, 2.07, 14.805], ["Ir", 0.658, 4.565, 14.829], ["Si", 1.814, 0.88, 14.983], ["Ir", 4.917, 3.941, 16.636], ["Ir", 2.501, 5.146, 16.637], ["Ir", 3.717, 1.522, 16.641], ["Ir", 1.302, 2.722, 16.661], ["Ir", 0.05, 0.287, 16.699], ["Ir", 3.119, 3.322, 18.591], ["Ir", 4.301, 5.752, 18.59], ["Ir", 5.546, 2.132, 18.593], ["Ir", 1.906, 0.895, 18.591], ["Ir", 0.665, 4.555, 18.6], ["Ir", 1.275, 2.715, 20.503], ["Ir", 3.716, 1.513, 20.501], ["Ir", 2.499, 5.153, 20.503], ["Ir", 0.07, 0.286, 20.506], ["Ir", 4.933, 3.945, 20.518], ["Ir", 0.676, 4.543, 22.438], ["Ir", 5.535, 2.113, 22.434], ["Ir", 4.321, 5.764, 22.436], ["Ir", 3.104, 3.331, 22.431], ["Ir", 1.891, 0.898, 22.437], ["Ir", 2.498, 5.154, 24.352], ["Ir", 1.282, 2.723, 24.353], ["Ir", 0.066, 0.291, 24.353], ["Ir", 4.929, 3.937, 24.362], ["Ir", 3.713, 1.505, 24.352]], "upper_crystal": {"fills_the_heights_above_A": 25.313, "vectors_A": [[-2.4318, 1.2159, 0.0], [-1.2159, -2.4318, 0.0], [1.8238, 0.6079, 1.9225]], "atoms_A": [["Ir", 4.93, 3.937, 20.507]]}}, "run_times": ["r²SCAN relaxation between two leads, in our DFT code (100 atoms): 26 s on one H200.", "r²SCAN relaxation of a bicrystal and its third vector, in our DFT code, 2 runs (140 atoms): 241 to 636 s each on 32 vCPUs (AMD EPYC 9755, Intel Xeon).", "r²SCAN relaxation between two leads, in our DFT code, 2 runs (100 to 200 atoms): 338 to 710 s each on 32 vCPUs (AMD EPYC).", "r²SCAN transmission in our DFT code, in which at least one calculation stopped for want of memory: 615 s on 32 vCPUs (AMD EPYC).", "r²SCAN transmission in our DFT code, 2 runs (140 to 280 atoms): 175 to 536 s each on one H100.", "PBEsol transmission in our DFT code, 3 runs (140 to 280 atoms): 2,751 to 11,479 s each on 32 vCPUs (AMD EPYC 9755, Intel Xeon).", "LAK transmission in our DFT code, in which at least one calculation stopped for want of memory: 614 s on 32 vCPUs (Intel Xeon).", "LAK transmission in our DFT code, 2 runs (140 to 280 atoms): 201 to 638 s each on one H100.", "PBEsol+SOC transmission in our DFT code, 3 runs (140 to 280 atoms): 717 to 3,678 s each on one H100.", "r²SCAN relaxation of a bicrystal and its third vector, in our DFT code, 2 runs (70 atoms): 140 to 289 s each on 16 vCPUs (Intel Xeon 6975P-C).", "r²SCAN transmission in our DFT code (140 atoms): 2,120 s on 32 vCPUs (AMD EPYC).", "LAK transmission in our DFT code (140 atoms): 2,257 s on 32 vCPUs (AMD EPYC)."]}